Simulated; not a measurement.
{"formula": "PtAs2", "space_group": "Pa-3", "property": "the thermal expansion, the Grüneisen parameter, and the volume and bulk modulus when warm", "method": {"name": "quasi-harmonic phonons, starting from the crystal as relaxed in r²SCAN", "program": "The DFT code; the learned potential PET-OMAD; the learned potential PET-MAD; the learned potential PET-OMat", "settings": {"functional": "PBEsol", "axes": false}, "run_in": "PBEsol", "by_quantity": ["bulk modulus: PBEsol, Reuss's bound at 300 K, on the crystal relaxed again in that", "Grüneisen parameter, linear thermal expansion: PBEsol, quasi-harmonic to first order, at 300 K, on the crystal relaxed again in that", "heat capacity: PBEsol, quasi-harmonic to first order, at constant pressure, with the electrons' part, if any, at 300 K, on the crystal relaxed again in that", "mean linear thermal expansion: PBEsol, quasi-harmonic to first order, on the crystal relaxed again in that"], "in_general": "Phonons at a few wavevectors are calculated with the crystal pulled and pushed, after relaxing it in the chosen functional. Grüneisen's relation gives the expansion, at the volume of 0 K. Further anharmonicity and magnetic disorder are left out. For 50 simple crystals at 300 K, PBEsol and r²SCAN were typically 5–10% off measurement, and one time in ten a quarter off (Adachi, 2009; Corruccini and Gniewek, 1961; others). The DFT code gives the forces and stresses. Our own scripts take the compliance and the phonons by finite differences, and sum over the modes. Learned potentials, on structures that they relaxed, usually guide the choice of wavevectors and swelling.", "caveats": ["Learned potentials only chose its wavevectors and screened its stability.", "This first-order formula was chosen here over the full quasi-harmonic one because it matched measured expansions better, and this crystal may have been among those compared."]}, "values": {"mean_linear_thermal_expansion_at_300_K_by_PBEsol_in_10⁻⁶/K": 7.1, "mean_linear_thermal_expansion_from_300_to_1000_K_by_PBEsol_in_10⁻⁶/K": 7.6, "mean_Grüneisen_parameter_at_300_K_by_PBEsol": 1.51, "thermal_pressure_coefficient_at_300_K_by_PBEsol_in_MPa/K": 3.25, "Reuss_bulk_modulus_at_300_K_by_PBEsol_in_GPa": "149.6 (and 154.7 at 0 K without vibrations)", "heat_capacity_at_constant_pressure_at_300_K_by_PBEsol_in_J/(K·mol_of_atoms)": 23.4, "volume_at_300_K_with_vibrations_by_PBEsol_in_Å³_per_atom": "17.96 (and 17.82 without them)", "mean_linear_thermal_expansion_at_300_K_in_the_full_quasi-harmonic_approximation_by_PBEsol_in_10⁻⁶/K": 7.4, "share_of_the_positive_part_of_the_expansion_at_300_K_that_modes_with_a_negative_Grüneisen_parameter_cancel_by_PBEsol_in_%": 0}, "structure": {"cell": {"a": 6.009}, "sites": [["Pt", "4a", 0, 0, 0], ["As", "8c", 0.384, 0.384, 0.384]], "relaxed_in": "r²SCAN", "starting_structure": "a measured one from the Crystallography Open Database"}, "notes_on_the_results": {"notes": ["Thermal expansion, quasi-harmonic to first order, in the DFT code with PBEsol, after relaxing the crystal again in that method, to 17.82 Å³ per atom. The phonons are frozen waves at one special wavevector, in a supercell of 24 atoms, with the crystal pulled and pushed by up to 0.8%. The wavevectors were chosen by the learned potentials PET-OMAD and PET-MAD, which give 7.3 and 8.0 × 10⁻⁶/K for the mean coefficient, on structures that the potentials relaxed and DFT didn't. In our tests such a set typically missed a denser one's mean coefficient by 1%, and one time in ten by 4%.", "At 300 K the mean linear coefficient is 7.1 × 10⁻⁶/K. The mean coefficient is 4.0 at 100 K, 6.4 at 200 K, 7.4 at 400 K, 7.5 at 500 K, 7.7 at 700 K, 7.8 at 1000 K and 7.9 at 1300 K, and averages 7.6 from 300 to 1000 K. The modes and the stiffness are kept as at 0 K, so a real crystal's coefficient usually rises further when hot.", "At 300 K the coefficient is the mean Grüneisen parameter, 1.51, times the heat capacity, 2.15 J/(K cm³), over three times the bulk modulus, 152.4 GPa by Reuss's bound, all at the volume that zero-point motion gives at 0 K. The first two multiply to the thermal pressure coefficient, by which the pressure rises at fixed volume: 3.25 MPa/K. The full quasi-harmonic approximation, which lets the crystal soften as it swells and here, as a simplification, takes each frequency as a straight line in the strain, gives 7.4 × 10⁻⁶/K, which is no surer.", "The lowest third of the modes, at 116 cm⁻¹ on average and with 61% of their kinetic energy on Pt, have a Grüneisen parameter of 1.12, and add 1.8 × 10⁻⁶/K to the mean coefficient. For the middle third (197 cm⁻¹, 72% on As) those are 1.76 and 2.8, and for the highest (260 cm⁻¹, 89% on As) 1.65 and 2.4. In our test, a finer set of wavevectors typically moved such a parameter by under 0.1, but by up to 0.4, and a frequency by up to 6%. The electrons add 0.1 × 10⁻⁶/K to the mean coefficient. No mode at these wavevectors has a negative Grüneisen parameter.", "Zero-point motion changes the static crystal's volume by +0.33%, and warming to 300 K by a further +0.42%, which makes 17.96 Å³ per atom. That takes the bulk modulus from the static crystal's 154.7 GPa to 149.6. The heat capacity at 300 K is 23.1 J/(K·mol of atoms) at constant volume, and 23.4 at constant pressure.", "The calculated modes' frequencies follow, in cm⁻¹ at the volume of 0 K, with each one's Grüneisen parameter under an even pressure in brackets. At M: 4 × 97 (1.01), 4 × 108 (1.07), 4 × 141 (1.29), 4 × 147 (1.27), 4 × 215 (2.01), 4 × 228 (2.02), 4 × 243 (1.93), 4 × 253 (1.74), 4 × 285 (1.25).", "In DFT the crystal is stable at the wavevectors that were calculated, near the volume that zero-point motion gives it, and hasn't been tested elsewhere. The electrons are smeared by 0.25 eV, which can hide an instability that comes from states near the Fermi level. The crystal is stable throughout the zone in the learned potentials PET-OMAD, PET-MAD and PET-OMat, on structures that the potentials relaxed and DFT didn't. Left out are defects, melting and other changes of phase, and any anharmonicity beyond the modes' shift with strain."], "on_the_method": {"caveats": ["The wavevectors were chosen by the learned potentials PET-OMAD and PET-MAD, which give 7.3 and 8.0 × 10⁻⁶/K for the mean coefficient, on structures that the potentials relaxed and DFT didn't. In our tests such a set typically missed a denser one's mean coefficient by 1%, and one time in ten by 4%.", "For the middle third (197 cm⁻¹, 72% on As) those are 1.76 and 2.8, and for the highest (260 cm⁻¹, 89% on As) 1.65 and 2.4. In our test, a finer set of wavevectors typically moved such a parameter by under 0.1, but by up to 0.4, and a frequency by up to 6%."]}}, "run_times": {"this_calculation": ["PBEsol single point, 11 runs (12 atoms): from 5 s (54 k-points) to 11 s (250 k-points) on 4 vCPUs (AMD EPYC), summing to 98 s.", "PBEsol single point, 10 runs (24 atoms, 64 k-points): 13 to 38 s each on 16 vCPUs (AMD EPYC), summing to 3.6 min.", "PBEsol relaxation (12 atoms, 5×5×5 k-mesh, 5 steps): 36 s on 4 vCPUs (AMD EPYC).", "The learned potential PET-OMAD, relaxation, and quasi-harmonic phonons in supercells (12-atom unit cell): 93 s on 4 vCPUs (AMD EPYC).", "The learned potential PET-MAD, relaxation, and quasi-harmonic phonons in supercells (12-atom unit cell): 94 s on 4 vCPUs (AMD EPYC).", "The learned potential PET-OMat, relaxation, and quasi-harmonic phonons in supercells (12-atom unit cell): 88 s on 4 vCPUs (AMD EPYC).", "Together these used 85 vCPU-minutes."]}}